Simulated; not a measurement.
{"formula": "K2CO3", "space_group": "C2/c", "property": "Seebeck coefficient against doping and temperature", "of": {"carriers": "electrons"}, "method": {"name": "Boltzmann equation at a constant relaxation time, on r²SCAN's bands with spin–orbit coupling", "program": "The DFT code and BoltzTraP2 26.3.1", "known_error": "In our only tests with gaps over 1 eV in r²SCAN, on three oxides and TiCoSb, whose gaps reach 2.2 eV, it fell short of all 14 measured coefficients, typically by a third."}, "notes": ["BoltzTraP2 interpolated the bands from 126 k-points that symmetry leaves distinct, and misses further points near the edges by about 1 meV.", "Each mass is that of one parabolic band with as many electrons and the same conductivity or Seebeck coefficient.", "The values without an axis are for grains of all orientations side by side. In so low a symmetry the axes are the conductivity's principal ones, which are found anew at each doping and temperature.", "While one sign of carrier conducts, the coefficient depends on how the relaxation time changes with energy, and not on its length. The second set of values has scattering in proportion to the density of states, which in doped crystals missed measurements by more, nearly always falling short, and sometimes had the wrong sign.", "The highest power factor is sought among the dopings of 10¹⁷ to 10²¹ per cm³ that give the coefficient the carriers' own sign, and leave the Fermi level within 0.5 eV of the gap.", "Doping only moves the Fermi level in the static crystal's bands, which is crude at 10²¹ per cm³. Phonon drag and polarons are left out, and whether the crystal can be so doped or so heated isn't calculated.", "The remaining notes are on the crystal's structure and ground state.", "The gap in r²SCAN is typically 20 to 30% too narrow, by our tests."], "caution": "Some of these results are doubtful; see the notes after them.", "structure": {"cell": {"a": 5.592, "b": 10.033, "c": 6.752, "beta": 100.83}, "sites": [["K", "4a", 0, 0, 0], ["K", "4e", 0, 0.3344, 0.25], ["C", "4e", 0, 0.6681, 0.25], ["O", "4e", 0, 0.7969, 0.25], ["O", "8f", 0.1719, 0.3959, 0.6872]], "relaxed_in": "r²SCAN", "starting_structure": "a calculated one from the Materials Project"}, "values": {"net_doping_per_cm3": [1e+18, 1e+19, 1e+20, 1e+21], "seebeck_coefficient_microvolt_per_K": {"300 K": [-427, -234, -80, null], "600 K": [-517, -320, -141, null], "900 K": [-570, -373, -186, null]}, "seebeck_coefficient_with_scattering_by_density_of_states_microvolt_per_K": {"300 K": [-378, -191, -55, null], "600 K": [-469, -274, -104, null], "900 K": [-522, -325, -143, null]}, "seebeck_coefficient_by_axis_microvolt_per_K": {"best conducting": {"300 K": [-427, -235, -81, null], "600 K": [-518, -322, -142, null], "900 K": [-571, -374, -187, null]}, "second": {"300 K": [-426, -234, -80, null], "600 K": [-516, -320, -141, null], "900 K": [-570, -372, -185, null]}, "third": {"300 K": [-427, -234, -80, null], "600 K": [-516, -320, -140, null], "900 K": [-569, -371, -184, null]}}, "conductivity_over_relaxation_time_1e18_per_ohm_m_s": {"300 K": [0.047, 0.47, 4.6, null], "600 K": [0.046, 0.46, 4.5, null], "900 K": [0.045, 0.45, 4.5, null]}, "conductivity_over_relaxation_time_by_axis_1e18_per_ohm_m_s": {"best conducting": {"300 K": [0.054, 0.54, 5.3, null], "600 K": [0.053, 0.53, 5.3, null], "900 K": [0.053, 0.53, 5.2, null]}, "second": {"300 K": [0.044, 0.44, 4.3, null], "600 K": [0.043, 0.43, 4.2, null], "900 K": [0.042, 0.42, 4.1, null]}, "third": {"300 K": [0.043, 0.43, 4.2, null], "600 K": [0.042, 0.42, 4.1, null], "900 K": [0.041, 0.41, 4.0, null]}}, "fermi_level_above_the_conduction_band_bottom_eV": {"300 K": [-0.06, 0.0, 0.12, null], "600 K": [-0.18, -0.06, 0.11, null], "900 K": [-0.32, -0.14, 0.08, null]}, "conductivity_mass_in_electron_masses": {"300 K": [0.6, 0.6, 0.61, null], "600 K": [0.61, 0.61, 0.62, null], "900 K": [0.62, 0.62, 0.63, null]}, "seebeck_mass_in_electron_masses": {"300 K": [0.6, 0.6, 0.6, null], "600 K": [0.6, 0.6, 0.6, null], "900 K": [0.6, 0.6, 0.61, null]}, "highest_power_factor_over_relaxation_time_1e10_W_per_m_K2_s": {"300 K": 3.3, "600 K": 9.0, "900 K": 16}, "doping_at_that_power_factor_per_cm3": {"300 K": 4e+19, "600 K": 1e+20, "900 K": 2e+20}, "seebeck_coefficient_at_that_power_factor_microvolt_per_K": {"300 K": -130, "600 K": -136, "900 K": -132}, "gap_of_these_bands_eV": 4.61}, "ground_state": {"method": "r²SCAN", "program": "dft", "energy_above_hull_meV_per_atom": 0, "magnetic_order": "none"}, "notes_on_the_results": {"notes": ["The bands have a gap of 4.61 eV, against a gap of 4.61 eV without spin–orbit coupling.", "Within 0.3 eV of their bottom, the conduction bands have minima at Γ (one valley).", "A null Seebeck coefficient at one doping is where the Fermi level would lie over 0.5 eV beyond the gap, which wasn't calculated."]}, "run_times": {"this_property": ["r²SCAN+SOC single point with band energies, 3 runs (12 atoms, 48 k-points): from 10 s (bands at 12 k-points) to 17 s (bands at 72 k-points) on 16 vCPUs (AMD EPYC), summing to 42 s.", "BoltzTraP2, band interpolation and Boltzmann transport (12 atoms, 3 bands, 126 irreducible k-points): 6 s on 4 vCPUs (Intel Xeon).", "BoltzTraP2, band interpolation and search for valleys (12 atoms, 3 bands, 126 irreducible k-points): 4 s on 4 vCPUs (Intel Xeon).", "Together these used 12 vCPU-minutes."]}}